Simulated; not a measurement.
{"formula": "CsFeIrO6", "space_group": "P312", "property": "orbital make-up of the electronic states", "method": {"name": "r²SCAN+U (U = 2.5 eV on Fe), with Löwdin's projections of the states", "program": "our DFT code", "known_error": "In our tests on eleven compounds of Cr to Ni, VASP's U, which acts on other orbitals than our DFT code's, gave the d states 1 to 9 points more of the valence edge, in one made the lowest empty state another band's, and moved the d states' centre up by up to 0.4 eV and the anion's p down by up to 0.6 in the five where those were compared, while another choice of orbitals often changes a share by 10 to 60% of itself."}, "notes": ["Our DFT code projects the states on free atoms' orbitals, made orthogonal by Löwdin's method, and our own script averages over energy, so counts and shares are approximate.", "A shell's centre is the mean energy of the middle 80% of its filled states, over all its element's atoms, and its marks are the means around their 10% and 90% points. Its count includes its share of the bonds, so a formally empty shell has one too.", "What a shell has below the lowest energy that is counted, as in the 2s bands of N, O and F, is left out, so its count can be short.", "Energies are from the Fermi level, and states are counted down to −12 eV, or −17 for Cs 5p. A shell may have gaps between its marks, so its centre is a mean and needn't be a level. Weight in a distant band can pull a mark far out, and the centre too.", "The U lowers the filled states of the shell that it acts on and raises the empty ones, so these figures depend on its size.", "Densities of states are of both spins, and are converged to about 5%, except beside narrow peaks and in dips. Those at the Fermi level are averaged over about 0.1 eV, so beside a steep edge they take in its tail.", "The empty d shell of Cs isn't projected on, though those of Ca, Sr and Ba are. So the other atoms' figures take in part of that weight, and can read up to about a fifth higher than they would beside one of those three.", "The rest of the states lies in shells that aren't named, such as most elements' outer s, or in no orbital, as between the atoms. Most metals' empty p shells aren't projected on, so their neighbours' counts and shares take in part of that weight.", "These states are calculated without spin–orbit coupling, which would split Cs 5p and Ir 5d.", "The remaining notes are on the crystal's structure and ground state.", "r²SCAN+U can choose the wrong magnetic order, or give one to a crystal that really has none."], "caution": "The crystal's structure or ground state is in some doubt; see the notes after the results.", "values": {"filled_shells": {"Cs 5p": {"electrons_per_atom": 6.0, "centre_eV": -6.35, "lower_mark_eV": -7.1, "upper_mark_eV": -5.6}, "Fe 3d": {"electrons_per_atom": 5.6, "centre_eV": -5.69, "lower_mark_eV": -7.5, "upper_mark_eV": -1.9}, "Ir 5d": {"electrons_per_atom": 5.7, "centre_eV": -6.32, "lower_mark_eV": -7.4, "upper_mark_eV": -2.2}, "O 2p": {"electrons_per_atom": 4.8, "centre_eV": -3.11, "lower_mark_eV": -6.9, "upper_mark_eV": -1.0}}, "states_at_the_fermi_level_per_eV_per_atom": 0.24, "mean_states_per_eV_per_atom_in_ranges_from_the_fermi_level": {"−1.5 to 0 eV": 0.43, "−0.3 to 0 eV": 0.54, "0 to 0.3 eV": 0.19, "0 to 1.5 eV": 0.37}, "shares_at_the_fermi_level_percent": {"O 2p": 72, "Fe 3d": 14, "Ir 5d": 12, "the rest": 3}, "states_at_the_fermi_level_per_eV_per_atom_of_its_element": {"Fe 3d": 0.3, "Ir 5d": 0.25, "O 2p": 0.25}}, "structure": {"cell": {"a": 5.264, "c": 6.471}, "sites": [["Cs", "1a", 0, 0, 0], ["Fe", "1d", "1/3", "2/3", 0.5], ["Ir", "1f", "2/3", "1/3", 0.5], ["O", "6l", 0.426, 0.0159, 0.6707]], "relaxed_in": "r²SCAN+U (U = 2.5 eV on Fe)", "starting_structure": "a calculated one from the Alexandria database"}, "ground_state": {"method": "r²SCAN+U", "program": "our DFT code", "energy_above_hull_meV_per_atom": 141, "magnetic_order": "antiferromagnetic", "kind_of_order_is_decided_in_this_method": false}, "notes_on_the_results": {"notes": ["Within 1.5 eV of the Fermi level the density of states, per eV and atom and averaged over about 0.1 eV, is highest (1.01) at −1.30 eV. It stays above half of that from −2.33 to −1.18 eV, which reaches beyond those 1.5 eV. Within 1.5 eV of the Fermi level it is lowest (0.000) at the upper end of that range.", "The remaining notes are on the crystal's structure and ground state.", "The magnetic order is undecided, since the lowest states are too close to rank with confidence.", "The electrons with a U may settle in several states, and this is the lowest that a search found in this cell.", "The crystal comes out as a metal with its U, which suits insulators: a U favours moments, and an order of charges or orbitals that would open a gap can be missed.", "Spin–orbit coupling takes the ground state's density of states at the Fermi level from 0.24 to 0.32 per eV per atom."]}, "run_times": {"this_property": ["Our DFT code, r²SCAN+U single point with density of states (18 atoms, 192 k-points, 1,125-point k-mesh for the density of states, spin-polarised): 4.1 min on 16 vCPUs (Intel Xeon)."]}}